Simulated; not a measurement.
{"defect": "interstitial O", "place": "1.1 Å into the amorphous HfO₂ from interface 3, the second interface of SiO₂ with HfO₂", "stack": "HfO₂/SiO₂ on Si(110)", "series": ["interstitial O in a stack of HfO₂/SiO₂ on Si(110), by its depth at interface 3, the second interface of SiO₂ with HfO₂"], "model": "The clean cell has 290 atoms and is 10.9 × 11.5 Å in the plane. It repeats 15 Å of Si, 5 Å of amorphous SiO₂, 10 Å of amorphous HfO₂ and 5 Å of amorphous SiO₂, with no vacuum. The cell is a periodic stack of 15 Å of Si(110), at its own r²SCAN lattice in the plane, and 10 Å of amorphous HfO₂, of about 8.9 g/cm³, with 5 Å of amorphous SiO₂ between them on each side. The channel's two faces have 20 Si–O and 4 Si–H bonds. The film has just enough oxygen to close every shell. The learned potentials NEP89 and PET-MAD melted the film and cooled it over about 160 ps, with restraints that kept the faces' chosen bonds, the layers and a small dipole, and kept it from crystallising. It was chosen from several such quenches for a clean gap and a weak field in the channel, in r²SCAN. r²SCAN made and undid 24 defects in it, to let it settle, and relaxed its atoms and its period. A real interface has many local structures, and this is only one model.", "method": "Plane-wave PAW DFT in our DFT code, with waves that fade out about a cutoff of 510 eV and end at 561, the one k-point (¼, ¼, ¼) and 0.01 eV of Gaussian smearing. The meta-GGA r²SCAN and the screened hybrid HSE06 each relaxed all the atoms, at a fixed lattice. The learned potential PET-MAD, which knows no charge, relaxed 74 starts near this site and proposed 32 forms. Rough neutral single points, and then the relaxed states' orbitals, suggested which charges could be stable with the Fermi level between about -1.6 and 2.7 eV on HSE06's scale below. No charge past ±4 was tried, nor past ±2 in a cell that differs from the clean one only by an O atom or an added H. r²SCAN relaxed the likeliest forms, and some that were built by rule, with the charge 0, −1 or −2. In each charge that it held, it also relaxed any new form among the lowest two that another learned potential found from those forms and 32 or more distortions. That search had two rounds, whose starts and forms are counted together, repeats included. The second had more and other distortions, and handed up to twice as many forms to r²SCAN. HSE06 relaxed the lowest of them and further starts, with the charge 0, −1 or −2. Each charge's lowest state was then solved again, in every functional, with a free spin and a search for lower electronic states. A charge counts only if it stays at the defect. Its periodic images are removed by this study's own solution of Komsa and Pasquarello's model, with a Gaussian charge and a fitted dipole between layers of calculated permittivity, lined up at the far atoms. As a check, HSE06 relaxed each state again in a cell of twice the area, without that search. A layer's band edges are calculated apart, in the same functional on a k-mesh, and lined up by the potential at its inner atoms. They are the bulk material's, and lack a thin layer's confinement, though a monolayer's are those of the lone sheet. A crystal's have r²SCAN's shift from spin–orbit coupling, which nothing else has, and a glass's lie in the tails of its bands. No energy has vibrations or temperature.", "known_errors": "Against 10 measured levels of dangling bonds at Si and SiC under SiO₂, HSE06 was 0.58 eV off on average (28% of the gap). That failed our check, as it did no better between like cases than predicting no change. On Si its +1/0 levels were on average 0.31 eV too low (28%), and its 0/−1 levels 0.13 eV too high (12%). On SiC those of a C adatom over a second-layer C, which may not be the measured centre, were 2.01 eV too high (62%). Against 46 measured levels of main-group defects in bulk crystals, placed in the middle of such stacks' channels, HSE06 gave a value for 43, and was 0.13 eV off on average (7% of the gap). That missed our marks, but beat predicting no change between like cases. Against 24 measured levels of transition metals placed likewise, HSE06 was 0.18 eV off on average (13% of the gap). That passed our check. Against 9 measured levels in insulators, which are less surely assigned, HSE06 gave a value for 7, and was 0.54 eV off on average (8% of the insulator's calculated gap), mostly too low. That missed our marks, but beat predicting no change between like cases. Against 36 measured valence offsets at insulators, HSE06 was 0.73 eV off on average (36% of their size), mostly too low. That missed our marks, but beat predicting no change between like cases. HSE06's isotropic hyperfine couplings were a median of 22% from 9 measured ones. That missed our marks, but beat predicting no change between like cases. This stack's HSE06 barrier for holes from Si into amorphous SiO₂, as a mean over its interfaces, is 0.91 eV (20%) under the median of 4 laboratories' measurements. This stack's HSE06 barrier for holes from amorphous HfO₂ into amorphous SiO₂, as a mean over its interfaces, is 0.26 eV (25%) under the median of 2 laboratories' measurements. This stack's HSE06 barrier for electrons from the valence edge of Si into amorphous SiO₂, as a mean over its interfaces, is 0.33 eV (8%) under the median of 2 laboratories' measurements. A 4×4 k-mesh moved r²SCAN's formation energies of seven defects by up to 0.03 eV (about 1%) in a stack on Si that is 12 Å wide, and a Si vacancy's by 0.18 eV (about 5%) in one of 11 Å. The search for forms had one round unless the method says two, and it can miss a lower one, above all in a glass. After one round, a harder search put some charge over 0.1 eV lower in r²SCAN in 18 of 70 random defects, by 0.55 eV on average (19% of those formation energies) and up to 1.3. After two, a third round did so in 8 of 50 others, by 0.47 eV on average (23% of those formation energies) and up to 1.0. A state with fewer than two unpaired electrons had our DFT code's light search for lower electronic states, and its standard one lowered none of 180 such states. In 139 defects, VASP's r²SCAN levels on the same structures differed by 0.02 eV on average (0.8% of the first layer's HSE06 gap).", "notes": ["In charge −2 the atoms ended in different forms in HSE06 and r²SCAN, so part of their difference is one of structure.", "The defect may have further levels in its own layer's wider gap, since a charge whose orbital lies in the bands of Si can't be kept on it here.", "In charge −2 it lies 2.4 Å into the amorphous HfO₂ from interface 3, the second interface of SiO₂ with HfO₂.", "At a level outside the gap of Si, one of the two charges would in time give its carrier to those bands. It stays at the defect here, since this thin cell's gap is wider or its own atoms hold it."], "conventions": "Edges, levels and orbitals count from each functional's own valence edge of Si, where that layer comes nearest to the defect. A formation energy has the Fermi level there, and exchanges atoms with O₂ molecules. Atoms keep their numbers in the clean stack. The near atoms' places count from the defect's centre, with z across the layers. Each is at its periodic image nearest that, so a bond may cross the cell's edge. An IAO charge is an atom's charge in our DFT code's intrinsic atomic orbitals. A distortion includes any shift of whole layers against each other, which so small a cell can exaggerate.", "band_edges_eV": {"HSE06": {"Si": {"valence": 0.0, "conduction": 1.13}, "amorphous HfO₂": {"valence": -2.62, "conduction": 2.93}, "amorphous SiO₂": {"valence": -3.24, "conduction": 4.23}}, "HISS": {"Si": {"valence": 0.0, "conduction": 1.41}, "amorphous HfO₂": {"valence": -3.0, "conduction": 3.36}, "amorphous SiO₂": {"valence": -3.72, "conduction": 4.82}}, "TASK": {"Si": {"valence": 0.0, "conduction": 1.0}, "amorphous HfO₂": {"valence": -2.37, "conduction": 2.95}, "amorphous SiO₂": {"valence": -2.99, "conduction": 5.51}}, "r²SCAN": {"Si": {"valence": 0.0, "conduction": 0.76}, "amorphous HfO₂": {"valence": -2.13, "conduction": 2.32}, "amorphous SiO₂": {"valence": -2.68, "conduction": 3.68}}, "G₀W₀ from HSE06, in the bulk crystal, on HSE06's scale, with no like correction to the defect's levels": {"known_error": "G₀W₀'s edges aren't shown to be better than the hybrids'. It has no vertex terms or vibrations, its gap of Si is 1.41 eV, or 26% over the 1.12 measured at room temperature, and a start from r²SCAN made seven crystals' gaps 6 to 15% narrower.", "Si": {"valence": -0.55, "conduction": 0.86}}}, "lowest held charges as the Fermi level rises through the gap of Si": {"HSE06": ["−2"], "HISS": ["−2"], "TASK": ["−2"], "r²SCAN": ["−2"]}, "charge_transition_levels": [{"charges": "0/−1", "eV": {"HSE06": -0.5, "HISS": -0.32, "TASK": -1.07, "r²SCAN": -0.95}, "against Si": {"under the valence edge": ["HSE06", "HISS", "TASK", "r²SCAN"]}, "in_HSE06": {"both_charges_can_be_the_lowest": false, "mass_weighted_distortion_angstrom_root_u": 6.1, "note": "The two charges differ in their bonds, so the distortion and any relaxation energy include that rebonding, which may have a barrier.", "from the edges of Si, eV": {"over_valence": -0.5, "under_conduction": 1.62}, "from the edges of amorphous HfO₂, eV": {"over_valence": 2.12, "under_conduction": 3.43}, "from the edges of amorphous SiO₂, eV": {"over_valence": 2.75, "under_conduction": 4.73}, "eV in a cell of twice the area": -0.49}}, {"charges": "0/−2", "eV": {"HSE06": -0.58, "HISS": -0.44, "TASK": -1.01, "r²SCAN": -0.92}, "against Si": {"under the valence edge": ["HSE06", "HISS", "TASK", "r²SCAN"]}, "in_HSE06": {"both_charges_can_be_the_lowest": true, "mass_weighted_distortion_angstrom_root_u": 16.6, "note": "The two charges differ in their bonds, so the distortion and any relaxation energy include that rebonding, which may have a barrier.", "from the edges of Si, eV": {"over_valence": -0.58, "under_conduction": 1.7}, "from the edges of amorphous HfO₂, eV": {"over_valence": 2.04, "under_conduction": 3.51}, "from the edges of amorphous SiO₂, eV": {"over_valence": 2.66, "under_conduction": 4.81}, "eV in a cell of twice the area": -0.57}}, {"charges": "−1/−2", "eV": {"HSE06": -0.66, "HISS": -0.55, "TASK": -0.95, "r²SCAN": -0.89}, "against Si": {"under the valence edge": ["HSE06", "HISS", "TASK", "r²SCAN"]}, "in_HSE06": {"both_charges_can_be_the_lowest": false, "mass_weighted_distortion_angstrom_root_u": 15.7, "note": "The two charges differ in their bonds, so the distortion and any relaxation energy include that rebonding, which may have a barrier.", "from the edges of Si, eV": {"over_valence": -0.66, "under_conduction": 1.79}, "from the edges of amorphous HfO₂, eV": {"over_valence": 1.96, "under_conduction": 3.59}, "from the edges of amorphous SiO₂, eV": {"over_valence": 2.58, "under_conduction": 4.89}, "eV in a cell of twice the area": -0.65}}], "U = E(q+1) + E(q−1) − 2E(q), in eV, by q": {"−1": {"HSE06": -0.16, "HISS": -0.23, "TASK": 0.13, "r²SCAN": 0.06}}, "charge_states": [{"charge": "0", "formation_energy_eV": {"HSE06": 1.19, "HISS": 1.21, "r²SCAN": 0.98}, "in_HSE06": {"net_spin_moment_mu_B": 0, "atoms": [{"atom": "O291", "bonds_angstrom": {"O257": 1.48, "Hf263": 2.159, "Hf198": 2.213, "Hf199": 2.292}, "bond_angles_degrees": [66.4, 70.3, 74.7, 96.3, 96.8, 133.4], "iao_charge": -0.4}], "new_bonds_angstrom": {"Hf198–O291": 2.21, "Hf199–O291": 2.29, "O257–O291": 1.48, "Hf263–O291": 2.16}, "largest_move_of_a_host_atom_angstrom": {"within 5 Å": 0.89, "beyond": 0.25}, "included_correction_for_periodic_images_eV": 0.0, "near_atoms_angstrom": {"O291": [0.0, 0.0, 0.0], "O257": [-1.42, 0.26, 0.34], "Hf263": [-1.06, -1.79, -0.56], "Hf198": [-0.11, 1.35, 1.75], "Hf199": [-1.06, 1.39, -1.48], "O232": [0.77, -1.82, -1.57], "O156": [-0.19, 2.54, -0.01], "O207": [-1.55, -0.56, -2.28], "O273": [-0.5, -0.34, 2.77], "O269": [-0.83, -2.64, 1.36], "O144": [0.36, 1.1, -2.96], "O229": [2.77, -1.4, 0.75], "O245": [1.74, 1.83, 2.05], "Si246": [-0.26, -1.92, 2.76], "Hf121": [1.63, -0.57, -2.95], "O248": [3.06, 0.13, -1.63], "O236": [-3.04, -1.58, -0.62]}}, "change of HSE06's formation energy in a cell of twice the area, eV": 0.01, "higher_forms_without_the_electronic_search": {"r²SCAN": [{"eV_higher": 0.06, "net_spin_moment_mu_B": 0, "new_bonds_angstrom": {"O156–O291": 1.5, "Hf199–O291": 2.16, "Hf238–O291": 2.16}}, {"eV_higher": 0.31, "net_spin_moment_mu_B": 0, "new_bonds_angstrom": {"O150–Hf238": 2.27, "Hf178–O204": 2.64, "Hf178–O291": 2.09, "O232–O291": 1.48, "Hf263–O291": 2.28}, "broken_bonds_angstrom": {"O127–Hf178": 3.39}}, {"eV_higher": 0.36, "net_spin_moment_mu_B": 0, "new_bonds_angstrom": {"O150–Hf238": 2.69, "Hf198–O291": 2.02, "Hf199–O291": 2.08, "O236–O257": 1.48, "O257–Hf276": 2.22, "Hf263–O291": 2.05}, "broken_bonds_angstrom": {"Hf198–O257": 3.88, "Hf199–O257": 3.21}}]}}, {"charge": "−1", "formation_energy_eV": {"HSE06": 0.7, "HISS": 0.89, "r²SCAN": 0.03}, "in_HSE06": {"net_spin_moment_mu_B": 1, "atoms": [{"atom": "O291", "bonds_angstrom": {"Hf263": 2.142, "Hf198": 2.174, "Hf199": 2.207}, "bond_angles_degrees": [92.0, 92.8, 115.1], "iao_charge": -0.62}, {"atom": "O257", "bonds_angstrom": {"Hf199": 2.146, "Hf198": 2.179, "Hf263": 2.208}, "bond_angles_degrees": [92.7, 93.5, 112.2], "iao_charge": -0.59, "iao_charge_in_the_clean_stack": -0.76}], "new_bonds_angstrom": {"O150–Hf238": 2.68, "Hf198–O291": 2.17, "Hf199–O291": 2.21, "Hf263–O291": 2.14}, "largest_move_of_a_host_atom_angstrom": {"within 5 Å": 1.11, "beyond": 0.46}, "hirshfeld_spins": {"O257": 0.52, "O291": 0.45}, "hyperfine_couplings_MHz": [{"atom": "O257", "isotope": "O-17", "isotropic": -38.4, "principal_values": [-222.1, 53.4, 53.5]}, {"atom": "O291", "isotope": "O-17", "isotropic": -39.6, "principal_values": [-203.5, 41.8, 42.8]}, {"atom": "O232", "isotope": "O-17", "isotropic": -5.3, "principal_values": [-8.4, -3.9, -3.7]}, {"atom": "O158", "isotope": "O-17", "isotropic": -2.3, "principal_values": [-4.7, -1.2, -1.0]}], "localised_orbitals": [{"eV": -2.73, "spin": "up", "filling": 1.0, "share_on_the_near_atoms": 0.75, "largest_shares": {"O291": 0.32, "O257": 0.31}}, {"eV": 1.27, "spin": "down", "filling": 0.0, "share_on_the_near_atoms": 0.96, "largest_shares": {"O257": 0.47, "O291": 0.41}}], "included_correction_for_periodic_images_eV": -0.06, "near_atoms_angstrom": {"O291": [0.29, 0.1, -0.19], "O257": [-1.63, 0.35, 0.35], "Hf263": [-0.99, -1.59, -0.49], "Hf198": [-0.09, 1.24, 1.62], "Hf199": [-1.0, 1.43, -1.4], "O232": [0.81, -1.88, -1.52], "O156": [-0.18, 2.66, 0.02], "O207": [-1.5, -0.52, -2.29], "O273": [-0.45, -0.39, 2.76], "O269": [-0.82, -2.66, 1.36], "O245": [1.77, 1.75, 1.98], "O144": [0.38, 1.14, -2.96], "O229": [2.81, -1.43, 0.75], "Hf121": [1.61, -0.57, -2.87], "Si246": [-0.24, -1.96, 2.75], "O236": [-3.0, -1.58, -0.65], "O248": [3.08, 0.12, -1.61]}}, "change of HSE06's formation energy in a cell of twice the area, eV": 0.01, "higher_forms_without_the_electronic_search": {"r²SCAN": [{"eV_higher": 0.38, "net_spin_moment_mu_B": 1, "new_bonds_angstrom": {"Hf198–O291": 2.01, "Hf199–O291": 2.14, "O257–Hf276": 2.13, "Hf263–O291": 2.04}, "broken_bonds_angstrom": {"Hf198–O257": 3.41, "O257–Hf263": 3.24}}]}}, {"charge": "−2", "formation_energy_eV": {"HSE06": 0.04, "HISS": 0.34, "r²SCAN": -0.87}, "in_HSE06": {"net_spin_moment_mu_B": 0, "atoms": [{"atom": "O291", "bonds_angstrom": {"Hf199": 1.94, "Hf121": 1.971}, "bond_angles_degrees": [111.2], "iao_charge": -0.73}, {"atom": "O132", "bonds_angstrom": {"Hf274": 1.972, "Hf145": 2.113, "Hf234": 2.26}, "bond_angles_degrees": [96.6, 103.8, 147.8], "iao_charge": -0.76, "iao_charge_in_the_clean_stack": -0.78}, {"atom": "Hf195", "bonds_angstrom": {"O183": 1.956, "O190": 2.039, "O207": 2.118, "O144": 2.153, "O262": 2.16, "O149": 2.189}, "iao_charge": 1.5, "iao_charge_in_the_clean_stack": 1.55}], "new_bonds_angstrom": {"Hf121–O291": 1.97, "O132–Hf234": 2.26, "O144–Hf195": 2.15, "Hf199–O291": 1.94}, "broken_bonds_angstrom": {"O132–Hf195": 3.51}, "largest_move_of_a_host_atom_angstrom": {"within 5 Å": 0.65, "beyond": 0.79}, "localised_orbitals": [{"eV": -2.59, "spin": "both", "filling": 1.0, "share_on_the_near_atoms": 0.48, "largest_shares": {"O291": 0.22, "O127": 0.11, "O156": 0.09, "O160": 0.04}}, {"eV": -2.26, "spin": "both", "filling": 1.0, "share_on_the_near_atoms": 0.53, "largest_shares": {"O291": 0.22, "O204": 0.16, "O173": 0.14, "O248": 0.08}}, {"eV": -2.02, "spin": "both", "filling": 1.0, "share_on_the_near_atoms": 0.73, "largest_shares": {"O291": 0.47, "O144": 0.09}}], "included_correction_for_periodic_images_eV": -0.39, "near_atoms_angstrom": {"O257": [-0.86, 0.15, 0.3], "O291": [1.14, 0.8, -1.28], "Hf263": [-1.01, -1.73, -0.45], "Hf199": [-0.71, 1.36, -1.45], "Hf198": [-0.11, 1.34, 1.71], "O232": [0.81, -1.83, -1.39], "O207": [-1.47, -0.49, -2.19], "O156": [-0.24, 2.7, 0.12], "O273": [-0.5, -0.32, 2.89], "O269": [-0.77, -2.64, 1.44], "O245": [1.79, 1.69, 2.02], "Hf121": [1.65, -0.44, -2.72], "O229": [2.86, -1.35, 0.76], "O236": [-2.95, -1.48, -0.51], "Si246": [-0.21, -1.87, 2.81], "O144": [0.08, 0.94, -3.48], "O248": [3.43, -0.13, -1.79], "Hf195": [-1.22, -0.57, -4.29], "O183": [0.55, -1.39, -4.46], "O262": [-2.29, 1.3, -4.2], "O149": [-3.04, -1.66, -3.76], "O190": [-2.03, -0.41, -6.15], "Hf145": [-3.47, -3.66, -4.23], "O132": [-1.7, -3.88, -5.36], "Hf234": [-0.68, -5.67, -4.42], "Hf274": [-0.86, -4.05, -7.14]}}, "change of HSE06's formation energy in a cell of twice the area, eV": 0.02, "higher_forms_without_the_electronic_search": {"r²SCAN": [{"eV_higher": 0.11, "net_spin_moment_mu_B": 0, "new_bonds_angstrom": {"Hf121–O291": 1.97, "O132–Hf234": 2.27, "O144–Hf195": 2.17, "O150–Hf238": 2.68, "Hf199–O291": 1.95}, "broken_bonds_angstrom": {"O132–Hf195": 3.49}}, {"eV_higher": 0.34, "net_spin_moment_mu_B": 0, "new_bonds_angstrom": {"Hf121–O291": 1.95, "O150–Hf238": 2.24, "Hf178–O204": 2.67, "Hf199–O291": 2.17, "Hf263–O291": 2.11}, "broken_bonds_angstrom": {"Hf121–O232": 3.38}}, {"eV_higher": 0.67, "net_spin_moment_mu_B": 0, "new_bonds_angstrom": {"Hf198–O291": 2.11, "Si246–O291": 1.8, "Hf263–O291": 2.05}}]}}], "to_add_to_HSE06's_formation_energies_eV": {"with O from amorphous HfO₂ that is in equilibrium with the element Hf": 5.2, "with O from amorphous SiO₂ that is in equilibrium with the element Si": 4.29}, "agreement_of_the_functionals": {"formation_energies_of_one_sign": "2 of 3"}, "run_times": ["r²SCAN relaxation in our DFT code (290 atoms): 198 s on 16 vCPUs (AMD EPYC).", "search of the defect's forms with the learned potential PET-MAD, 2 runs (291 atoms): 635 to 715 s each on 16 vCPUs (AMD EPYC).", "r²SCAN single point with a search for lower states in our DFT code (290 atoms): 184 s on 32 vCPUs (AMD EPYC).", "r²SCAN rough single points on the proposed forms in our DFT code, 7 runs (291 atoms): 253 to 493 s each on 16 vCPUs (AMD EPYC 9755, Intel Xeon 6975P-C, Intel Xeon Platinum 8375C).", "r²SCAN relaxation in our DFT code, 18 runs (290 to 291 atoms): 17 to 35 s each on one H100.", "relaxations with a learned potential, and not DFT, 6 runs (291 atoms): 10 to 21 s each on one shared H100.", "r²SCAN single point with a search for lower states in our DFT code, 3 runs (291 atoms): 19 to 31 s each on one H100.", "HSE06 relaxation in our DFT code (290 atoms): 464 s on 32 vCPUs (AMD EPYC).", "HSE06 single point with a search for lower states in our DFT code (290 atoms): 86 s on one H200.", "HSE06 relaxation in our DFT code, 9 runs (291 to 581 atoms): 26 to 184 s each on one H100.", "HSE06 single point with a search for lower states in our DFT code, 3 runs (291 atoms): 65 to 71 s each on one H100.", "HISS single point with a search for lower states in our DFT code, 3 runs (291 atoms): 81 to 92 s each on one H100.", "HISS single point with a search for lower states in our DFT code (290 atoms): 100 s on one H200.", "TASK single point with a search for lower states in our DFT code, 3 runs (291 atoms): 19 to 20 s each on one H100.", "TASK single point with a search for lower states in our DFT code (290 atoms): 185 s on 32 vCPUs (AMD EPYC)."]}